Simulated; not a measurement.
{"formula": "Ti6TaCo5", "space_group": "Immm", "property": "electric field gradients and quadrupole couplings", "method": {"name": "r²SCAN", "program": "dft", "known_error": "In our tests on 74 crystals, none a known magnet or with a U, 83 quadrupole couplings lay typically 10% from the measured ones, but small ones can be far off, and in four salts with nearly degenerate d orbitals Fe's Mössbauer splittings were mostly 1.6 to 3 times too large."}, "notes": ["The gradients are for atoms at rest. Vzz is the tensor's principal value of largest size. A coupling is the size of eQVzz/h, for the isotope's tabulated quadrupole moment Q (Stone, IAEA, INDC(NDS)-0833, 2021). A site's number counts its element's sites in the structure's order.", "Spin–orbit coupling is left out, which can move the gradients at and beside Ta. In our tests it moved some heavy elements' by next to nothing, and Bi's in Bi₂Se₃ by over half.", "The gradients are those of the magnetic state, whose order, uneven filling of the orbitals or slight distortion can give a site a gradient or an asymmetry that the structure's symmetry forbids. Where it makes a site's atoms differ, the largest is given. An NQR line leaves out the hyperfine field of that order, which would split it.", "The remaining notes are on the crystal's structure and ground state.", "r²SCAN puts the magnetic metals Cr, Fe and Co too low in energy beside many of their compounds, so one that has been made can seem unstable, most of all where that element is among its competing phases.", "r²SCAN can give a metal moments that are too large, or that the real one lacks, and can choose the wrong order."], "caution": "Some of these results are doubtful; see the notes after them.", "structure": {"cell": {"a": 4.287, "b": 6.069, "c": 12.859}, "sites": [["Ti", "4g", 0, 0.2582, 0], ["Ti", "8l", 0, 0.2466, 0.3304], ["Ta", "2b", 0, 0.5, 0.5], ["Co", "2c", 0.5, 0.5, 0], ["Co", "4i", 0, 0, 0.1687], ["Co", "4j", 0.5, 0, 0.331]], "relaxed_in": "r²SCAN", "starting_structure": "a calculated one from the Alexandria database"}, "values": {"sites": {"Ti1": {"Vzz_1e21_V_per_m2": -0.95, "asymmetry": 0.04, "isotope": "49Ti", "quadrupole_coupling_size_MHz": 5.68, "highest_NQR_line_MHz": 1.22}, "Ti2": {"Vzz_1e21_V_per_m2": -0.99, "asymmetry": 0.06, "isotope": "49Ti", "quadrupole_coupling_size_MHz": 5.91, "highest_NQR_line_MHz": 1.27}, "Ta": {"Vzz_1e21_V_per_m2": 4.26, "asymmetry": 0.6, "isotope": "181Ta", "quadrupole_coupling_size_MHz": 327, "highest_NQR_line_MHz": 67.4}, "Co1": {"Vzz_1e21_V_per_m2": -4.83, "asymmetry": 0.13, "Vzz_axis": "along b", "isotope": "59Co", "quadrupole_coupling_size_MHz": 49.1, "highest_NQR_line_MHz": 10.5}, "Co2": {"Vzz_1e21_V_per_m2": 2.71, "asymmetry": 0.09, "Vzz_axis": "along b", "isotope": "59Co", "quadrupole_coupling_size_MHz": 27.5, "highest_NQR_line_MHz": 5.9}, "Co3": {"Vzz_1e21_V_per_m2": 0.39, "asymmetry": 0.88, "Vzz_axis": "along b", "isotope": "59Co", "quadrupole_coupling_size_MHz": 4.0, "highest_NQR_line_MHz": 0.787}}}, "ground_state": {"method": "r²SCAN", "program": "dft", "energy_above_hull_meV_per_atom": 86, "magnetic_order": "ferromagnetic"}, "notes_on_the_results": {"notes": ["By Löwdin's projections, Co1's d orbitals hold 7.81 electrons, and dxy + dx²−y² − (dxz + dyz)/2 − dz² is −0.04, with z along the axis of Vzz; Co2's d orbitals hold 7.81 electrons, and dxy + dx²−y² − (dxz + dyz)/2 − dz² is +0.03, with z along the axis of Vzz; Co3's d orbitals hold 7.81 electrons, and dxy + dx²−y² − (dxz + dyz)/2 − dz² is +0.01, with z along the axis of Vzz. These counts move charge from anions to cations, so they compare only between sites with like neighbours, and to about 0.03 electron. A positive imbalance makes Vzz more positive, but uneven p orbitals, which aren't counted, often outweigh it.", "At Ti1, Ti2 and Ta, a coarser mesh of k-points may change the gradient by up to a quarter, or by 0.04 × 10²¹ V/m² where it is small.", "Where the asymmetry is near 1, Vzz's sign and axis say little."]}, "run_times": {"this_property": ["r²SCAN single point with electric field gradients, 2 runs (12 atoms, spin-polarised): 98 s (540 k-points) and 1.9 min (1,125 k-points) on 16 vCPUs (Intel Xeon).", "r²SCAN single point (12 atoms, 540 k-points, spin-polarised): 41 s on 16 vCPUs (AMD EPYC).", "Together these used 67 vCPU-minutes."]}}